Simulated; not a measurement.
{"formula": "Cu2HgSiSe4", "space_group": "Pmn2_1", "property": "point defect", "of": {"defect": "interstitial H"}, "method": {"name": "r²SCAN supercell at one k-point, searched from several starting structures in PBEsol, corrected for its size, and set against HSE06's band edges", "program": "VASP 6.6.1, with our DFT code for the band edges and the permittivity, and pydefect 0.10.1 for the correction", "known_error": "Hydrogen's levels were 0.07 eV from measured ones on average in eight semiconductors; formation energies were 0.5 eV off for Schottky and Frenkel pairs, nearly all in halides, and a like calculation of neutral oxygen vacancies was 0.8 eV off."}, "notes": ["H₂ is taken as no richer than at 1000 K and 1 bar, and all else is at 0 K.", "Only its likeliest places were calculated, so a lower one may have been missed. Only the nearest neighbours are listed, so longer bonds may be left out.", "The remaining notes are on the crystal's structure and ground state.", "The ground state's two gaps alone don't show whether spin–orbit coupling has inverted the bands.", "r²SCAN puts Cu's and Ag's filled d levels too high, so such a compound's gap is typically 0.6 to 1.1 eV too narrow, and can close."], "caution": "Some of these results are doubtful; see the notes after them.", "values": {"host_band_gap_eV": 1.05, "stable_charges": [1, -1], "transition_levels": [{"charges": "+1/-1", "above_valence_band_eV": 0.77, "below_conduction_band_eV": 0.28}], "formation_energy_with_fermi_level_at_valence_band_top_eV": {"+1": 0.93, "-1": 2.46}, "formation_energy_with_fermi_level_in_mid_gap_eV": 1.45, "growth_for_these_energies": {"favours_the_defect": "most", "chemical_potentials_from_elements_at_0_K_eV": {"H": -0.71}, "in_equilibrium_with": ["H₂ gas at 1000 K and 1 bar"]}}, "structure": {"cell": {"a": 8.035, "b": 6.81, "c": 6.589}, "sites": [["Cu", "4b", 0.2517, 0.1738, 0], ["Hg", "2a", 0, 0.6493, 0.002], ["Si", "2a", 0, 0.3214, 0.4939], ["Se", "2a", 0, 0.2886, 0.8426], ["Se", "2a", 0, 0.6492, 0.4066], ["Se", "4b", 0.2268, 0.1574, 0.3642]], "relaxed_in": "r²SCAN", "starting_structure": "a calculated one from the Materials Project"}, "ground_state": {"method": "r²SCAN", "program": "our DFT code", "energy_above_hull_meV_per_atom": 0, "magnetic_order": "none"}, "notes_on_the_results": {"notes": ["Charges from +1 to −1 were calculated, in a supercell of 48 atoms whose images lie 9.5 Å apart. There, at one mean-value k-point, away from Γ, VASP relaxed twelve defect structures with PBEsol, and then, with r²SCAN, the best at each charge that the defect held. A relaxation stops, often at its first step in the second functional, once it is predicted to gain under 4 meV more in the first or 8 meV in the second, and that gain is counted. One that runs out of steps may have up to 50 meV left. The size correction (after Kumagai and Oba) uses a static permittivity of 11.8 to 17.4 by axis, from our DFT code's perturbation theory with r²SCAN. That functional gives this crystal a direct gap of only 0.30 eV, so the permittivity is a rough one, from a coarse k-mesh that avoids the points of high symmetry.", "Aligned by the mean electrostatic potential, HSE06's valence-band top lies 0.58 eV below r²SCAN's, and its conduction-band bottom 0.16 eV above r²SCAN's, whose gap is 0.31 eV with the supercell's settings. These values leave out spin–orbit coupling, which narrows the ground state's gap by 0.02 eV. Unless it is said below, a deep level stays put while those edges move, so its depth changes by that edge's shift.", "The level (+1/−1) takes more than one electron at once (negative U), and there the charge 0 lies 0.27 eV higher by a hydrogen-like estimate.", "At a charge of +1, it has 1 Se at 1.53 Å. At a charge of −1, it has 1 Si at 1.51 Å, and one Si atom has moved 0.7 Å towards it."]}, "run_times": {"this_property": ["Our DFT code, HSE06 single point with band energies (16 atoms, 54 k-points, bands at 1 k-point): 3.5 min on 16 vCPUs (AMD EPYC).", "Our DFT code, r²SCAN single point with band energies (16 atoms, 54 k-points, bands at 4 k-points): 27 s on 4 vCPUs (AMD EPYC).", "Our DFT code, r²SCAN DFPT permittivity and Born charges with their ground state (16 atoms, 36 k-points): 6.0 min on 16 vCPUs (AMD EPYC).", "Our DFT code, r²SCAN DFPT Γ-point phonons with their ground state (16 atoms, 36 k-points): 62 min on 16 vCPUs (AMD EPYC).", "pydefect, finite-size charge corrections, 12 runs: 2 to 3 s each on 4 vCPUs, summing to 29 s.", "Its runs, timed or not, include those on the perfect crystal, and any on an element, but not those behind its hull of competing phases."]}}